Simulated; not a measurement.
{"material": "amorphous Si₅₈Zn₃₃Sr₉ oxide", "nominal_atomic_percent": {"O": 61.24, "Si": 22.48, "Sr": 3.49, "Zn": 12.79}, "how_its_cells_were_made": "The learned potential PET-MAD-S 1.6 cooled 6 melts of about 100 atoms (starting temperature 3600 to 4300 K) at 79 to 95 K/ps, with its pressure corrected to DFT's, to 45% of their starting temperature, and then to 300 K in a few ps. VASP, in r²SCAN+rVV10 without spin, then relaxed each glass's atoms and volume at 0 K. Springs kept the hot anions from pairing. So fast a quench leaves more disorder than a real glass has, and the composition may really crystallise or unmix.", "cell": "Number 4 of 6. One cell's values scatter about the glass's.", "atoms_in_the_cell": {"O": 60, "Si": 22, "Sr": 4, "Zn": 12}, "structure": {"method": "A learned potential's quench, last relaxed in r²SCAN+rVV10 by our DFT code.", "cubic_cell_side_angstrom": 11.012, "positions_angstrom": {"O": [[2.73, 0.37, 2.54], [5.14, 10.96, 0.87], [6.72, 3.62, 7.08], [3.75, 8.69, 4.63], [1.03, 4.87, 3.31], [5.67, 1.88, 9.12], [1.06, 9.43, 9.34], [9.69, 8.15, 9.1], [9.53, 8.42, 3.27], [7.29, 8.1, 6.63], [5.27, 8.32, 0.61], [0.87, 6.78, 8.85], [4.67, 6.26, 4.33], [4.36, 6.48, 9.91], [3.74, 4.64, 8.14], [6.6, 4.84, 3.11], [2.56, 4.27, 5.44], [5.75, 5.85, 0.92], [1.32, 0.58, 10.84], [8.35, 5.54, 1.15], [8.25, 5.67, 7.63], [3.31, 7.16, 2.36], [5.17, 3.89, 5.07], [10.56, 0.21, 6.31], [6.09, 1.0, 2.98], [0.2, 8.66, 7.07], [6.59, 10.06, 4.79], [0.87, 9.1, 2.02], [8.25, 1.07, 9.4], [7.73, 10.57, 7.22], [8.77, 8.49, 0.69], [10.23, 3.19, 2.02], [1.81, 2.86, 2.06], [7.01, 7.19, 9.9], [5.59, 6.31, 7.6], [9.25, 3.07, 7.29], [6.79, 2.02, 0.48], [0.36, 9.19, 4.71], [0.27, 2.61, 4.39], [2.12, 10.4, 6.29], [7.04, 5.9, 5.4], [10.2, 5.4, 10.29], [3.89, 2.13, 6.52], [5.15, 9.96, 6.84], [10.57, 10.99, 2.94], [0.14, 5.28, 5.77], [1.11, 2.58, 7.46], [3.01, 0.22, 8.82], [3.47, 2.29, 4.0], [8.28, 1.01, 4.43], [1.32, 6.61, 0.47], [2.09, 6.76, 4.7], [1.7, 4.53, 10.13], [5.52, 9.82, 9.58], [3.19, 7.31, 7.65], [3.12, 9.57, 10.89], [7.23, 7.38, 2.62], [4.34, 2.36, 1.54], [7.74, 3.64, 9.49], [7.69, 10.07, 2.46]], "Si": [[5.66, 1.36, 1.43], [4.12, 6.22, 8.29], [7.13, 2.13, 9.86], [8.27, 8.56, 2.18], [5.68, 6.99, 10.74], [3.46, 7.28, 3.94], [0.48, 3.35, 2.95], [5.87, 5.22, 4.5], [3.75, 3.2, 5.3], [7.29, 0.06, 3.67], [6.99, 6.49, 6.92], [8.02, 4.0, 7.87], [3.05, 1.91, 2.47], [7.03, 5.88, 1.95], [1.45, 5.3, 4.83], [0.75, 5.84, 10.2], [10.86, 9.41, 3.18], [0.2, 8.24, 8.67], [4.77, 9.69, 10.97], [2.09, 10.53, 9.95], [6.71, 9.68, 6.39], [0.56, 9.97, 6.14]], "Sr": [[9.75, 7.21, 5.6], [3.19, 5.05, 1.02], [4.14, 10.95, 4.6], [7.97, 9.67, 9.69]], "Zn": [[2.0, 3.82, 8.45], [4.96, 0.2, 8.41], [10.13, 1.08, 4.47], [10.88, 3.39, 6.28], [9.66, 4.26, 0.68], [5.06, 3.24, 7.83], [2.21, 1.12, 7.27], [8.87, 6.87, 10.51], [2.2, 8.13, 1.14], [8.89, 1.09, 7.45], [0.99, 0.11, 1.58], [3.49, 8.76, 6.58]]}}, "density": {"method": "The volume that VASP's r²SCAN+rVV10 gave after the learned potential's quench.", "known_error": "It was 4% from the measured density (root mean square) in 45 oxide glasses and dense films.", "g_per_cm3": 3.37}, "thermal_conductivity": {"method": "Calculated by the harmonic theory of Allen and Feldman, in r²SCAN+rVV10 without spin, by our plane-wave PAW DFT code. That relaxed the cell's atoms again at its volume, to 0.003 eV/Å, and found its force constants by perturbation theory, at 500 eV and Γ. They were interpolated to 4×4×4 wavevectors, with the long-ranged forces of the Born charges. A mode's diffusivity sums its couplings to the others by the heat flux, and we gave that sum's delta function a Gaussian's standard deviation of 1.3 meV, which is four spacings of the lower half of the modes. The modes have Bose–Einstein statistics, and the structure is frozen at every temperature. Anharmonicity, the long free paths of sound waves, any electrons' heat and a film's interfaces are left out.", "known_error": "It usually reads low, and it failed its check on films. For about 55 bulk oxide glasses at room temperature, it gave a median 0.8 of the measured value, and 0.65 to 1.1 for eight in ten. About a quarter of those were measured as diffusivities, which we multiplied by our own heat capacities. For 19 oxide and nitride films the median was 0.8 too, but that range was 0.5 to 1.6, and it predicted the changes between one laboratory's films no better than assuming none. In–Zn and In–Ga–Zn oxides read 0.45 to 0.75, and no oxide of Hf or Zr could be checked. Other temperatures are nearly unchecked, and the cold values can be much lower still, as Si₃N₄'s was at 100 K.", "at_300_k_w_per_m_k": 0.648, "along_x_y_and_z_at_300_k_w_per_m_k": [0.575, 0.632, 0.738], "by_temperature_w_per_m_k": {"100 K": 0.378, "150 K": 0.485, "200 K": 0.557, "250 K": 0.609, "300 K": 0.648, "400 K": 0.703, "500 K": 0.737, "600 K": 0.76}}, "dielectric_response": {"method": "Perturbation theory in r²SCAN+rVV10 by our DFT code, on a shifted 2×2×2 mesh, with the ions' part from the harmonic modes at Γ. One soft mode can dominate that part in a cell.", "known_error": "These weren't themselves checked against measurements. In 356 oxide cells both constants were a median 2% above those of a method in VASP, whose static constant erred by about 25% against measured oxides. That one was 1.6 to 1.8 times too high for five of nine films with much La or Zr, and only 0.4 to 0.6 of the four highest measured constants, those of Nb₂O₅, SrTa₂O₆, LaLuO₃ and a bismuth borate.", "electronic_dielectric_constant": 2.63, "static_dielectric_constant": 6.96, "mean_born_charges_e": {"O": -1.73, "Si": 3.16, "Sr": 2.47, "Zn": 2.01}}, "run_times": ["r²SCAN+rVV10 relaxation, perturbation theory with a field and Allen–Feldman sums in our DFT code (98 atoms): 413 s on 16 vCPUs (AMD EPYC)."]}